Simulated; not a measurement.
{"material": "In(101) on ThO₂(110) (fluorite structure)", "family": "metal films on oxides and halides", "design": {"metal": "In(101)", "substrate": "ThO2(110)"}, "interface": "In(101) on ThO₂(110) (fluorite structure)", "metal_structure": "body-centred tetragonal", "model": "A clean film on a clean face, at 0 K. It is strained to a common cell with at least six of its atoms to a layer, and never to a smaller one or a multiple of that, even where the two lattices match, so it usually meets the face at many different sites. The work of adhesion is the work to part them, or twice the metal's surface energy if that is less. The contact angle follows from it by the Young–Dupré equation.", "method": "r²SCAN+rVV10 with PAW at 450 eV, in the DFT code. The learned potential PET-MAD searched for the face's reconstruction and the film's placing, and DFT relaxed the lowest that it found, with the ceramic's lower half held and the film's outer layers rigid. There is no dipole correction. Each material's crystal and surface energy, and an insulator's band edges, were calculated once beforehand, and aren't among this design's timed runs.", "check_against_measurements": {"summary": "The work of adhesion was compared with published wetting, mostly read at second hand (Harding 1970, Ogino 1973, Li 1992, Gladkikh 2015, and others). Nearly all is of liquid drops, whose works were divided by 0.78, the median ratio of the liquids' measured tensions to the calculated surface energies. On 46 pairs, changes were 0.73 J/m² off, against 0.84 for predicting none, but changes of substrate alone were no better than predicting none, and Fe, Co and Ni on silica came out about 1 J/m² too low. So the least change is supported only for a change of metal. A single contact angle, fitted to all pairs, does better, at 0.60. Pairs that reacted in the laboratory were left out, though some are allowed here, such as Ti on MgO. The angle was not scored, and the height and the barrier are unchecked. Three pairs that were found later, on Y₂O₃ and BaTiO₃, were missed by 0.4 to 0.6 J/m², and leave those figures nearly as they are. Only 16 of the listed crystals were compared, so the rest are unchecked, as are films of Sb, Bi and compounds.", "properties": {"work of adhesion": {"bar": "missed, with an error in a change of 0.73 J/m² where at most 0.45 was allowed, and 73% of signs right where 80% were needed", "least_change_taken_as_resolved": "0.8 J/m²"}}, "failed": {"a work of adhesion's change between two substrates": "an error in a change of 0.68 J/m², against a bar of 0.45 and 0.60 for predicting no change"}}, "caution": "Some of these results are doubtful; see the notes after them.", "work_of_adhesion_J_per_m2": 0.88, "work_to_part_J_per_m2": 0.88, "work_to_part_before_sides_relax_J_per_m2": 1.21, "work_to_part_by_PET_MAD_J_per_m2": 0.43, "given_back_as_sides_relax_J_per_m2": {"film": 0.22, "ceramic": 0.11}, "contact_angle_degrees": 45, "metal_surface_energy_J_per_m2": 0.52, "ceramic_surface_energy_mean_of_both_faces_J_per_m2": 1.63, "first_layer_above_highest_ceramic_atom_angstrom": 2.77, "first_layer_to_nearest_ceramic_atom": {"In–O": {"least_angstrom": 2.31, "mean_angstrom": 3.22, "film_atoms": 12, "film_atoms_near_the_least": 4, "near_means_within_angstrom": 0.35}, "In–Th": {"least_angstrom": 3.46, "mean_angstrom": 3.67, "film_atoms": 12, "film_atoms_near_the_least": 9, "near_means_within_angstrom": 0.35}}, "in_the_top_angstrom_of_a_cell_of_the_bare_face": "2 O and 1 Th", "area_angstrom2": 110.4, "film_principal_strains": [-0.0008, -0.031], "angle_as_laid_between_film_shortest_in_plane_bond_and_face_shortest_repeat_degrees": 35.3, "k_mesh": [3, 2, 1], "electron_barrier_with_HSE06_edges_eV": 2.17, "ceramic_HSE06_gap_on_its_mesh_eV": 6.26, "barrier_range_over_the_middle_atoms_eV": 0.24, "barrier_definition": "The bulk's HSE06 conduction edge, lined up on the electrostatic potential at the slab's middle atoms, less the slab's r²SCAN+rVV10 Fermi level. The range is the span of those atoms' line-ups. That span is between single sites of a thin, relaxed slab, and isn't the mean's error. In 173 test designs the innermost atoms alone moved the mean by at most about 0.25 eV.", "bulk_HSE06_and_r2SCAN_edges_seconds_on_16_CPUs": 8, "structure_relaxed_by_PET_MAD": {"cell_angstrom": [[-7.901, 5.587, 0.0], [-3.951, -11.174, 0.0], [0.0, 0.0, 30.13]], "elements": ["O", "O", "O", "O", "O", "Th", "Th", "Th", "Th", "Th", "O", "O", "O", "O", "O", "O", "O", "O", "O", "O", "Th", "Th", "Th", "Th", "Th", "O", "O", "O", "O", "O", "O", "O", "O", "O", "O", "Th", "Th", "Th", "Th", "Th", "O", "O", "O", "O", "O", "O", "O", "O", "O", "O", "Th", "Th", "Th", "Th", "Th", "O", "O", "O", "O", "O", "O", "O", "O", "O", "O", "Th", "Th", "Th", "Th", "Th", "O", "O", "O", "O", "O", "In", "In", "In", "In", "In", "In", "In", "In", "In", "In", "In", "In", "In", "In", "In", "In", "In", "In", "In", "In", "In", "In", "In", "In", "In", "In", "In", "In", "In", "In", "In", "In", "In", "In", "In", "In", "In", "In", "In", "In", "In", "In", "In", "In", "In", "In", "In", "In"], "positions_angstrom": [[-5.926, -1.314, 5.5], [-9.876, -6.901, 5.5], [-1.975, -1.314, 5.5], [-5.926, -6.901, 5.5], [-9.876, -1.314, 5.5], [-7.9, -5.586, 5.588], [-7.9, 0.001, 5.588], [-3.95, -5.586, 5.588], [-3.95, 0.001, 5.588], [-11.851, -5.586, 5.588], [-5.926, -4.271, 5.5], [-5.926, 1.316, 5.5], [-1.975, -4.271, 5.5], [-1.975, 1.316, 5.5], [-9.876, -4.271, 5.5], [-7.901, -4.206, 7.403], [-7.901, 1.381, 7.403], [-3.95, -4.206, 7.403], [-3.95, 1.381, 7.403], [-3.95, -9.792, 7.403], [-5.925, -2.793, 7.338], [-5.925, 2.794, 7.338], [-1.975, -2.793, 7.338], [-5.925, -8.38, 7.338], [-9.876, -2.793, 7.338], [-7.901, -1.381, 7.403], [-7.901, 4.206, 7.403], [-3.95, -1.381, 7.403], [-7.901, -6.968, 7.403], [-3.95, -6.968, 7.403], [-5.926, -1.397, 9.384], [-5.926, 4.19, 9.384], [-1.975, -1.397, 9.384], [-5.926, -6.984, 9.384], [-9.876, -1.397, 9.384], [-7.901, -5.587, 9.384], [-7.901, -0.0, 9.384], [-3.95, -5.587, 9.384], [-3.95, -0.0, 9.384], [0.0, 0.0, 9.384], [-5.926, -4.19, 9.384], [-5.926, 1.397, 9.384], [-1.975, -4.19, 9.384], [-1.975, 1.397, 9.384], [-9.876, -4.19, 9.384], [-7.877, -4.206, 11.385], [-7.874, 1.384, 11.378], [-3.983, -4.188, 11.371], [-3.943, 1.377, 11.412], [-3.98, -9.79, 11.37], [-5.925, -2.781, 11.39], [-5.929, 2.782, 11.394], [-1.971, -2.785, 11.412], [-5.926, -8.373, 11.384], [-9.881, -2.812, 11.393], [-7.913, -1.375, 11.409], [-7.855, 4.203, 11.387], [-3.977, -1.377, 11.378], [-7.924, -6.96, 11.4], [-3.947, -6.965, 11.378], [-5.902, -1.355, 13.336], [-9.873, -6.997, 13.385], [-1.98, -1.255, 13.187], [-5.934, -6.922, 13.285], [-9.907, -1.396, 13.329], [-7.914, -5.576, 13.262], [-7.936, 0.005, 13.26], [-3.942, -5.562, 13.232], [-3.926, -0.016, 13.269], [-11.858, -5.586, 13.251], [-5.928, -4.208, 13.332], [-5.958, 1.337, 13.341], [-1.979, -4.316, 13.189], [-1.935, 1.413, 13.339], [-9.876, -4.308, 13.203], [-9.452, -5.023, 16.615], [-13.396, -2.748, 15.131], [-12.482, -5.812, 16.71], [-12.703, -8.957, 16.349], [-14.372, -13.657, 15.334], [-14.401, -0.176, 16.634], [-15.569, -3.977, 16.649], [-15.417, -7.119, 16.624], [-15.241, -10.712, 16.671], [-9.976, -8.411, 15.189], [-12.042, -12.318, 16.675], [-17.812, -8.366, 15.236], [-8.737, -6.195, 19.322], [-11.363, -4.155, 19.18], [-11.619, -7.562, 19.156], [-11.991, -10.686, 19.234], [-12.276, -14.142, 19.123], [-13.966, -2.324, 19.044], [-14.25, -5.596, 19.317], [-14.629, -8.846, 19.237], [-14.888, -12.226, 19.273], [-16.959, -3.808, 19.266], [-17.324, -6.999, 19.14], [-17.504, -10.215, 19.302], [-7.511, -4.436, 21.931], [-10.144, -2.573, 21.931], [-10.474, -5.832, 21.931], [-10.803, -9.091, 21.931], [-11.132, -12.35, 21.931], [-12.778, -0.711, 21.931], [-13.107, -3.97, 21.931], [-13.436, -7.229, 21.931], [-13.766, -10.488, 21.931], [-15.741, -2.108, 21.931], [-16.07, -5.367, 21.931], [-16.399, -8.626, 21.931], [-9.483, -4.431, 24.63], [-12.116, -2.569, 24.63], [-12.446, -5.828, 24.63], [-12.775, -9.087, 24.63], [-13.104, -12.346, 24.63], [-14.75, -0.706, 24.63], [-15.079, -3.966, 24.63], [-15.409, -7.225, 24.63], [-15.738, -10.484, 24.63], [-9.812, -7.69, 24.63], [-10.141, -10.949, 24.63], [-18.372, -8.621, 24.63]]}, "structure_relaxed_by_DFT": {"cell_angstrom": [[-7.901, 5.587, 0.0], [-3.951, -11.174, 0.0], [0.0, 0.0, 30.13]], "elements": ["O", "O", "O", "O", "O", "Th", "Th", "Th", "Th", "Th", "O", "O", "O", "O", "O", "O", "O", "O", "O", "O", "Th", "Th", "Th", "Th", "Th", "O", "O", "O", "O", "O", "O", "O", "O", "O", "O", "Th", "Th", "Th", "Th", "Th", "O", "O", "O", "O", "O", "O", "O", "O", "O", "O", "Th", "Th", "Th", "Th", "Th", "O", "O", "O", "O", "O", "O", "O", "O", "O", "O", "Th", "Th", "Th", "Th", "Th", "O", "O", "O", "O", "O", "In", "In", "In", "In", "In", "In", "In", "In", "In", "In", "In", "In", "In", "In", "In", "In", "In", "In", "In", "In", "In", "In", "In", "In", "In", "In", "In", "In", "In", "In", "In", "In", "In", "In", "In", "In", "In", "In", "In", "In", "In", "In", "In", "In", "In", "In", "In", "In"], "positions_angstrom": [[-5.926, -1.314, 5.5], [-9.876, -6.901, 5.5], [-1.975, -1.314, 5.5], [-5.926, -6.901, 5.5], [-9.876, -1.314, 5.5], [-7.9, -5.586, 5.588], [-7.9, 0.001, 5.588], [-3.95, -5.586, 5.588], [-3.95, 0.001, 5.588], [-11.851, -5.586, 5.588], [-5.926, -4.271, 5.5], [-5.926, 1.316, 5.5], [-1.975, -4.271, 5.5], [-1.975, 1.316, 5.5], [-9.876, -4.271, 5.5], [-7.901, -4.206, 7.403], [-7.901, 1.381, 7.403], [-3.95, -4.206, 7.403], [-3.95, 1.381, 7.403], [-3.95, -9.792, 7.403], [-5.925, -2.793, 7.338], [-5.925, 2.794, 7.338], [-1.975, -2.793, 7.338], [-5.925, -8.38, 7.338], [-9.876, -2.793, 7.338], [-7.901, -1.381, 7.403], [-7.901, 4.206, 7.403], [-3.95, -1.381, 7.403], [-7.901, -6.968, 7.403], [-3.95, -6.968, 7.403], [-5.926, -1.397, 9.384], [-5.926, 4.19, 9.384], [-1.975, -1.397, 9.384], [-5.926, -6.984, 9.384], [-9.876, -1.397, 9.384], [-7.901, -5.587, 9.384], [-7.901, 0.0, 9.384], [-3.95, -5.587, 9.384], [-3.95, 0.0, 9.384], [0.0, 0.0, 9.384], [-5.926, -4.19, 9.384], [-5.926, 1.397, 9.384], [-1.975, -4.19, 9.384], [-1.975, 1.397, 9.384], [-9.876, -4.19, 9.384], [-7.888, -4.2, 11.372], [-7.872, 1.391, 11.368], [-3.984, -4.186, 11.358], [-3.948, 1.386, 11.376], [-3.97, -9.78, 11.357], [-5.931, -2.776, 11.375], [-5.925, 2.785, 11.373], [-1.974, -2.787, 11.4], [-5.933, -8.37, 11.371], [-9.877, -2.801, 11.378], [-7.91, -1.371, 11.387], [-7.868, 4.201, 11.359], [-3.981, -1.379, 11.367], [-7.916, -6.96, 11.374], [-3.941, -6.963, 11.369], [-5.923, -1.354, 13.342], [-9.869, -6.972, 13.33], [-1.974, -1.255, 13.177], [-5.945, -6.909, 13.272], [-9.881, -1.396, 13.327], [-7.922, -5.576, 13.26], [-7.922, 0.021, 13.272], [-3.936, -5.56, 13.23], [-3.925, -0.004, 13.266], [-11.878, -5.58, 13.235], [-5.933, -4.194, 13.33], [-5.93, 1.356, 13.336], [-1.978, -4.316, 13.179], [-1.977, 1.415, 13.307], [-9.881, -4.266, 13.236], [-9.512, -5.152, 16.584], [-13.352, -2.753, 15.173], [-12.564, -5.763, 16.618], [-12.657, -9.009, 16.334], [-14.308, -13.772, 15.245], [-14.456, -0.217, 16.641], [-15.541, -4.117, 16.579], [-15.347, -7.29, 16.479], [-15.314, -10.68, 16.637], [-9.935, -8.316, 15.216], [-12.09, -12.426, 16.65], [-17.831, -8.441, 15.222], [-8.659, -6.341, 19.177], [-11.279, -4.238, 19.081], [-11.578, -7.519, 19.043], [-12.018, -10.683, 19.097], [-12.286, -14.251, 19.056], [-13.86, -2.36, 18.999], [-14.262, -5.568, 19.202], [-14.582, -8.779, 19.146], [-14.885, -12.274, 19.13], [-17.022, -3.867, 19.089], [-17.389, -6.979, 18.926], [-17.431, -10.139, 19.174], [-7.499, -4.444, 21.761], [-10.132, -2.581, 21.761], [-10.462, -5.84, 21.761], [-10.791, -9.099, 21.761], [-11.12, -12.358, 21.761], [-12.766, -0.719, 21.761], [-13.095, -3.978, 21.761], [-13.425, -7.237, 21.761], [-13.754, -10.496, 21.761], [-15.729, -2.116, 21.761], [-16.058, -5.375, 21.761], [-16.387, -8.634, 21.761], [-9.471, -4.439, 24.46], [-12.105, -2.577, 24.46], [-12.434, -5.836, 24.46], [-12.763, -9.095, 24.46], [-13.092, -12.354, 24.46], [-14.738, -0.714, 24.46], [-15.068, -3.973, 24.46], [-15.397, -7.232, 24.46], [-15.726, -10.492, 24.46], [-9.8, -7.698, 24.46], [-10.129, -10.957, 24.46], [-18.36, -8.629, 24.46]]}, "notes_on_the_results": {"warnings": ["The first layer's atoms have moved sideways against one another by 0.9 Å in rms, so that layer has turned or rearranged under the rest of the film, and the results are for that structure. In PET-MAD this placing takes 0.43 J/m² to part, against a median of 0.40 for all 16.", "The first layer has been pulled out of shape. For 1 of its 12 In, the nearest atom of the film's other layers is 4.20 Å away, against 3.20 Å as it was laid. Parting the film just behind that layer wasn't calculated.", "In every placing that PET-MAD tried, some atom left its layer, so this interface is not abrupt."]}, "run_times": ["search of a film's placings with PET-MAD (123 atoms): 148 s on 16 vCPUs (Intel Xeon).", "r²SCAN+rVV10 relaxation of a slab, 5 runs (48 to 123 atoms): 40 to 546 s each on 16 vCPUs (AMD EPYC, Intel Xeon).", "r²SCAN+rVV10 levels of a slab (123 atoms): 71 s on 16 vCPUs (AMD EPYC)."]}